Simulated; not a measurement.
{"formula": "ScAuSi", "space_group": "Pnma", "property": "Mössbauer parameters", "of": {"nucleus": "197Au"}, "method": {"name": "r²SCAN", "program": "dft", "known_error": "Those of linear gold(I) were 11 to 38% too small, and those of square-planar gold(III) up to 1.9 mm/s off, most of all where the measured one is near zero."}, "notes": ["Spin–orbit coupling is left out, which can move the gradients at and beside Au. In our tests it moved some heavy elements' by next to nothing, and Bi's in Bi₂Se₃ by over half.", "The line was fitted to shifts from −1.47 to +2.45 mm/s, so one outside that range may be further off."], "values": {"sites": {"Au": {"isomer_shift_mm_per_s": null, "quadrupole_splitting_mm_per_s": -1.48, "Vzz_1e21_V_per_m2": -13.3, "asymmetry": 0.54, "Vzz_axis": "at 31° to its shortest bond (to Si)"}}}, "structure": {"cell": {"a": 6.749, "b": 4.044, "c": 7.639}, "sites": [["Sc", "4c", 0.0222, 0.25, 0.1811], ["Au", "4c", 0.1566, 0.25, 0.5644], ["Si", "4c", 0.2549, 0.25, 0.8798]], "relaxed_in": "r²SCAN", "starting_structure": "a calculated one from the Open Quantum Materials Database"}, "ground_state": {"method": "r²SCAN", "program": "dft", "energy_above_hull_meV_per_atom": 17, "magnetic_order": "none"}, "notes_on_the_results": {"notes": ["The parameters are for atoms at rest. Velocities are for the γ ray of 77.3 keV. The splitting has the sign of eQVzz, for the ground level's tabulated quadrupole moment Q of +547 mb (Stone, IAEA, INDC(NDS)-0833, 2021).", "At Au the isomer shift comes out as +2.86 mm/s.", "By Löwdin's projections in the DFT code, Au's d orbitals hold 9.55 electrons, and dxy + dx²−y² − (dxz + dyz)/2 − dz² is +0.05, with z along the axis of Vzz. These counts move charge from anions to cations, so they compare only between sites with like neighbours, and to about 0.03 electron. A positive imbalance makes Vzz more positive, but uneven p orbitals, which aren't counted, often outweigh it.", "The isomer shift is against a source in Pt, from the density at the nucleus by a straight line that is fitted to the measured shifts of 12 sites. It misses those by nearly a fifth of their range, so the shift isn't given as a value.", "The remaining notes are on the crystal's structure and ground state.", "The crystal lies 17 meV per atom above another structure of this formula, a measured one (COD 1510292) in space group P-6m2."]}, "run_times": {"this_property": ["r²SCAN single point with electric field gradients (12 atoms, 896 k-points): 31 s on 4 vCPUs (AMD EPYC).", "r²SCAN single point with electric field gradients on a coarser k-mesh as a check (12 atoms, 450 k-points): 34 s on 4 vCPUs (Intel Xeon).", "r²SCAN single point (12 atoms, 450 k-points): 13 s on 16 vCPUs (Intel Xeon).", "Together these used 7.8 vCPU-minutes."]}}